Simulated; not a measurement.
{"formula": "LaMoO4", "space_group": "P4/nbm", "property": "vacancy", "of": {"defect": "La vacancy", "charge": 0}, "method": {"name": "r²SCAN+U (U = 2.7 eV on Mo) supercell, relaxed in a fixed cell", "program": "dft", "known_error": ""}, "notes": ["Only the neutral defect was calculated, though in a crystal with a gap a charged one may cost less.", "The remaining notes are on the crystal's structure and ground state.", "The gap in r²SCAN+U may be too narrow, but a U on Mo or W can also open a gap in a crystal that is really a metal.", "r²SCAN+U can choose the wrong magnetic order, or give one to a crystal that really has none.", "A U can give moments to a compound with one d electron that really has none, as it does the metal SrVO₃, and VO₂, whose ions really pair."], "caution": "Some of these results are doubtful; see the notes after them.", "structure": {"origin_choice": 2, "cell": {"a": 5.697, "c": 5.173}, "sites": [["La", "2a", 0.25, 0.25, 0], ["Mo", "2d", 0.75, 0.25, 0.5], ["O", "8m", 0.0773, 0.9227, 0.2626]], "relaxed_in": "r²SCAN+U (U = 2.7 eV on Mo)", "starting_structure": "a calculated one from the Alexandria database"}, "values": {"formation_energy_with_its_atom_put_in_its_element_eV": null, "element_as": null, "change_of_net_moment_muB": null}, "ground_state": {"method": "r²SCAN+U", "program": "dft", "energy_above_hull_meV_per_atom": 38, "magnetic_order": "antiferromagnetic"}, "notes_on_the_results": {"notes": ["Those differ slightly, which adds to the error of any difference between the runs, and can by itself fail a check.", "Its energy isn't settled. The crystal itself has a lower form, into which the defect lets it relax. With the atom put back, the supercell of 96 atoms relaxes to 2 meV per atom under the crystal, or 0.24 eV in all. There O has moved furthest, by 0.45 Å, and to within 0.1 Å the space group is P1. In a supercell of 96 atoms that repeats every 11.4 Å, the calculation gave 6.61 eV for the vacancy, against double hcp La (space group P6_3/mmc). The vacancy is set against the supercell relaxed without it, which lies 0.24 eV under the undistorted crystal. The cell's net moment changed by 1.00 μB. A lone vacancy's energy in this crystal may be very different, so nothing here counts as a value. A learned potential (PET-OMat) gave DFT its first guess. Four further starting structures for DFT had a new bond between two of the vacancy's anions, or one anion moved into the empty site. One of the first kind gave the lowest form, though those anions moved apart again. Its lead over the other forms may include the crystal's own gain.", "The remaining notes are on the crystal's structure and ground state.", "The crystal's relaxation began in space group Pnc2 with 12 atoms in the primitive cell, and ended within 0.03 Å of the higher symmetry of space group P4/nbm.", "Another structure of this formula, one from Alexandria in space group C2/c, lies 28 meV per atom below the crystal."]}, "run_times": {"this_property": ["The learned potential PET-OMat, relaxations of a supercell with a vacancy (95 atoms, 1 defect position): 4.8 min on 16 vCPUs (AMD EPYC).", "r²SCAN+U relaxation in a fixed cell, 17 runs (8 k-points, spin-polarised): from 8.1 min (95 atoms, 13 steps) to 26 min (95 atoms, 37 steps) on 16 vCPUs (AMD EPYC), summing to 4.4 h.", "r²SCAN+U relaxation in a fixed cell, with its SCF unconverged (95 atoms, 8 k-points, spin-polarised): 17 min on 16 vCPUs (AMD EPYC).", "r²SCAN+U single point (12 atoms, 64 k-points, spin-polarised): 24 s on 4 vCPUs (AMD EPYC).", "r²SCAN+U single point, 4 runs (spin-polarised): from 26 s (12 atoms, 288 k-points) to 6.3 min (96 atoms, 36 k-points) on 16 vCPUs (AMD EPYC), summing to 17 min.", "r²SCAN+U relaxation in a fixed cell, 4 runs (95 atoms, 8 k-points, spin-polarised): from 50 min (12 steps) to 2.1 h (29 steps) on 16 vCPUs (AMD EPYC), summing to 6.3 h.", "Together these used 180 vCPU-hours.", "Its runs, timed or not, include those on the perfect crystal, but not any shared ones behind its element's energy."]}}